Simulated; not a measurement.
{"formula": "Y3C2Sb", "space_group": "P6_3/mmc", "property": "Mössbauer parameters", "of": {"nucleus": "121Sb"}, "method": {"name": "r²SCAN", "program": "dft", "known_error": "In our tests its isomer shifts missed 16 measured ones by 0.5 mm/s on average, and its quadrupole couplings missed 83 measured ones of various elements, three of them Sb's, by 10% in the median."}, "notes": ["The parameters are for atoms at rest. Velocities are for the γ ray of 37.13 keV. The coupling is eQVzz, for the ground level's tabulated quadrupole moment Q of −543 mb (Stone, IAEA, INDC(NDS)-0833, 2021).", "The hyperfine field rests on the calculated magnetic order, leaves out its orbital and dipolar parts, and isn't given as a value. At Sb in Pd₂MnSb it was 15% too large (Phys. Rev. C 13, OSTI 7362589).", "The isomer shift is against InSb, from the density at the nucleus by a straight line that is fitted to the measured shifts of 16 sites. In our tests that line put InSb itself at +0.47 mm/s, and not at zero. How well it ranks similar crystals hasn't been tested.", "Spin–orbit coupling is left out, which can move the gradients at and beside Sb. In our tests it moved some heavy elements' by next to nothing, and Bi's in Bi₂Se₃ by over half.", "The gradients are those of the magnetic state, whose order, uneven filling of the orbitals or slight distortion can give a site a gradient or an asymmetry that the structure's symmetry forbids."], "caution": "The crystal's structure or ground state is in some doubt; see the notes after the results.", "structure": {"cell": {"a": 3.618, "c": 21.595}, "sites": [["Y", "2a", 0, 0, 0], ["Y", "4f", "1/3", "2/3", 0.1292], ["C", "4f", "1/3", "2/3", 0.5729], ["Sb", "2b", 0, 0, 0.25]], "relaxed_in": "r²SCAN", "starting_structure": "a calculated one from the Open Quantum Materials Database"}, "values": {"sites": {"Sb": {"isomer_shift_mm_per_s": -1.19, "quadrupole_coupling_mm_per_s": 19.75, "Vzz_1e21_V_per_m2": -45.0, "asymmetry": 0, "Vzz_axis": "along c", "contact_hyperfine_field_T": null}}}, "ground_state": {"method": "r²SCAN", "program": "dft", "energy_above_hull_meV_per_atom": 178, "magnetic_order": "ferromagnetic", "kind_of_order_is_decided_in_this_method": false}, "notes_on_the_results": {"notes": ["At Sb the calculation gives a contact hyperfine field of +1.1 T, counted as positive along the crystal's net spin moment.", "By Löwdin's projections, Sb's valence shell holds 1.69 s and 3.55 p electrons, of which the p orbital along the axis of Vzz holds 1.46 electrons, and the two across it 1.04 each on average. These counts move charge from anions to cations, so they compare only between sites with like neighbours, and to about 0.03 electron. In our tests such counts followed large changes of a gradient, but not always those of about 10%. In a few test crystals an s electron was worth about −19 mm/s of shift, and a p electron +1.", "The remaining notes are on the crystal's structure and ground state.", "The magnetic order is undecided, since a rougher run with opposed spins, which are slight within the atomic spheres, ended near or below parallel spins and wasn't followed up. DFT often gives a metal weak moments that the real one lacks, so this one's may not be real."]}, "run_times": {"this_property": ["r²SCAN single point with electric field gradients, 2 runs (12 atoms, spin-polarised): 24 s (588 k-points) and 90 s (900 k-points) on 16 vCPUs (Intel Xeon).", "r²SCAN single point (12 atoms, 588 k-points, spin-polarised): 24 s on 16 vCPUs (Intel Xeon).", "Together these used 37 vCPU-minutes."]}}